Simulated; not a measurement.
{"stack_from_the_bottom_up": "Ir(111) | PtSi(010)", "subject": "The electrical resistance and the adhesion of a clean, sharp join of two conductors, as at the floor of a via in a chip's wiring.", "series": ["Sharp joins with Ir(111) (what changes is the other conductor, and with it the match of the lattices)", "Sharp joins with PtSi(010) (what changes is the other conductor, and with it the match of the lattices)"], "method": {"structure": "Plane-wave PAW r²SCAN in our DFT code, at 0 K, with a smooth cutoff centred on 570 eV and no spin–orbit coupling. The slab has 159 atoms and 98 Å², with vacuum beyond it and a dipole correction. Its crystals share one plane lattice, at which each bulk was relaxed along the normal. Each lead's outer planes keep that bulk's spacing, and the upper ones move as one block. The rest was relaxed with 8 k-points in the plane and 0.2 eV of Gaussian smearing, without spin.", "search": "The learned potentials PET-MAD-XS and PET-MAD proposed forms, in 360 relaxations and short anneals. Those varied each crystal's translation and twin, and the number of each lead's atoms at its face (by whole formula units), which come from or go to its bulk. 2 of 2 independent searches ended within 0.01 J/m² of PET-MAD's lowest. r²SCAN relaxed 8 forms, and the lowest that kept both leads' crystals whole is given, whose start PET-MAD had put 0.01 J/m² over its own. The faces, their terminations and orientation, and the repeat were chosen, and not searched. The interfaces were kept sharp, so mixing and reaction weren't tried.", "resistance": "Landauer transmission at zero bias between two semi-infinite perfect crystals, from plane-wave PAW DFT in our DFT code, in r²SCAN, PBEsol, LAK (the meta-GGA of Lebeda, Aschebrock and Kümmel) and PBEsol+SOC (with spin–orbit coupling), all on one structure. The junction's potential comes from a slab of 294 atoms, with about 15 Å or more of each crystal, k-points that span 38 Å or more, a Gaussian smearing of 0.1 eV and no search for lower electronic states. Each crystal's potential comes from a bulk run of its own. The plane waves fade out smoothly around 570 eV in r²SCAN, 330 eV in PBEsol, 570 eV in LAK and 330 eV in PBEsol+SOC. The conductance per area, G, is averaged over the electrons' energies at 300 K, with the atoms at rest, and is summed over 50 inequivalent k-points in r²SCAN, on a fixed mesh of 12×8. With G₁ and G₂ the perfect crystals' ballistic conductances, the specific resistance is 1/G − (1/G₁ + 1/G₂)/2, a formula that takes the arriving electrons' directions to be randomised. 1 fΩ m² is 10⁻¹⁵ Ω m².", "adhesion": "The work of adhesion parts two materials. A bare lead is left with a perfect, pure face, for which any atoms come from or go to its bulk. Each half keeps the stack's plane lattice, and was shaken and relaxed by r²SCAN, with no search for reconstructions. The energies are single points with 20 k-points and 0.15 eV of smearing, extrapolated to none, each with a search for lower electronic states, which tries other magnetic orders in r²SCAN only. PBEsol and RPBE use r²SCAN's structures, scaled evenly to their own mean volume of the two leads."}, "checks_and_errors": {"resistance": "This method missed its lab check. On sharp joins of 27 pairs of elemental metals, the main method differed from the resistances measured in cold, mostly sputtered multilayers by a factor of 1.8 on average, with 16 too high, and several off by over threefold. A magnet counted by a quarter of the sum of its two spins' resistances. Without the 4 pairs that mix most in those samples the mean factor was 1.6. Where two pairs' measurements differ by over 75%, it ordered them rightly 83% of the time. Through a layer of h-BN it was many orders of magnitude under the one measurement, whose transferred sheet may not have been in clean contact. We found no usable measurement for a conducting liner, a residue or a compound's join. As a second code, SIESTA with TBtrans repeated 88 of our smaller junctions in PBEsol, on the same structures and by the same formula. Of those, 53 had a liner or residue, and 81 were drawn at random. It gave no result on 2 more. It hadn't finished 2 more. Our DFT code's whole resistance differed from SIESTA's by a median 1.9%, and by at most 17%.", "adhesion": "Works of adhesion missed our lab check, on 12 similar pairs, nearly all with Cu. Clean cells at 0 K differed from the measurements, most of which were made hot, by 99% of their size on average (10 too high).", "our_tests_of_these_stacks": "In 12 stacks, longer leads with refined k-points moved the resistance by under 4%, but by 9% through graphene. In eight, denser k-points moved the work by under 1%. Relaxing 4 Å more of each lead moved the work by up to 3%, and the resistance by up to 4% in six joins and by 5, 9 and 21% through three crystalline films. In 12 joins drawn at random, a search of twice the effort from another seed found a form over 0.01 J/m² lower once, by 0.02 J/m². Another orientation can change both values far more. ", "limits": "A real join is often rough, mixed or contaminated. A small repeat has no widely spaced misfit dislocations, and fixes the crystals' orientation and strain."}, "layers_in_r²SCAN": {"lower Ir": {"crystal": "fcc", "surface_cells": 15, "principal_strains_in_the_plane_percent": [2.9, -0.7], "strain_along_the_normal_percent": -0.6}, "upper PtSi": {"crystal": "MnP type", "axes_of_its_indices_A": [5.6, 3.6, 6.0], "surface_cells": 3, "principal_strains_in_the_plane_percent": [0.6, -2.8], "strain_along_the_normal_percent": 1.3, "least_angle_between_its_closest_rows_and_those_of_the_crystal_below_deg": 4}, "atoms_added_to_the_lower_and_the_upper_lead's_perfect_face": [0, 0]}, "resistance": {"by_method": {"r²SCAN": {"specific_resistance_fOhm_m2": 1.75, "conductance_per_fOhm_m2": 0.3168, "perfect_crystal's_ballistic_conductance_per_fOhm_m2": {"lower Ir": 1.86, "upper PtSi": 0.438}, "percent_of_channels_reflected": {"lower Ir": 82.9, "upper PtSi": 27.6}, "percent_that_must_reflect_for_want_of_a_channel_at_the_same_wavevector_of_this_cell": {"lower Ir": 76.0, "upper PtSi": 0.0}, "change_in_the_resistance_on_every_other_k_point_percent": 0.4}, "PBEsol": {"specific_resistance_fOhm_m2": 1.72, "conductance_per_fOhm_m2": 0.3196, "perfect_crystal's_ballistic_conductance_per_fOhm_m2": {"lower Ir": 1.88, "upper PtSi": 0.438}, "percent_of_channels_reflected": {"lower Ir": 83.0, "upper PtSi": 27.0}, "percent_that_must_reflect_for_want_of_a_channel_at_the_same_wavevector_of_this_cell": {"lower Ir": 77.0, "upper PtSi": 0.0}, "change_in_the_resistance_on_every_other_k_point_percent": 0.0}, "LAK": {"specific_resistance_fOhm_m2": 1.77, "conductance_per_fOhm_m2": 0.314, "perfect_crystal's_ballistic_conductance_per_fOhm_m2": {"lower Ir": 1.82, "upper PtSi": 0.438}, "percent_of_channels_reflected": {"lower Ir": 82.8, "upper PtSi": 28.3}, "percent_that_must_reflect_for_want_of_a_channel_at_the_same_wavevector_of_this_cell": {"lower Ir": 76.0, "upper PtSi": 0.0}, "change_in_the_resistance_on_every_other_k_point_percent": 0.3}, "PBEsol+SOC": {"specific_resistance_fOhm_m2": 1.86, "conductance_per_fOhm_m2": 0.2963, "perfect_crystal's_ballistic_conductance_per_fOhm_m2": {"lower Ir": 1.78, "upper PtSi": 0.407}, "percent_of_channels_reflected": {"lower Ir": 83.3, "upper PtSi": 27.1}, "percent_that_must_reflect_for_want_of_a_channel_at_the_same_wavevector_of_this_cell": {"lower Ir": 77.0, "upper PtSi": 1.0}, "change_in_the_resistance_on_every_other_k_point_percent": -1.1}}, "range_across_methods_as_percent_of_their_mean": 8.0, "what_it_adds_to_a_via_of_10_by_10_nm_in_r²SCAN_ohm": 17.5, "specific_resistance_if_the_join_scattered_every_electron_at_random_from_r²SCAN's_leads_fOhm_m2": 1.41}, "adhesion": {"lower Ir | upper PtSi": {"work_of_adhesion_J_m2": {"r²SCAN": 3.65, "PBEsol": 3.84, "RPBE": 2.91}, "work_functions_of_the_parted_faces_in_r²SCAN_eV": {"lower half": 5.54, "upper half": 4.99}}}, "other_low_forms": [{"r²SCAN_energy_over_the_given_form_J_m2": 0.025, "r²SCAN_specific_resistance_fOhm_m2": 1.71}], "with_copper_for_comparison": {"Cu(111) | Ir(111)": {"specific_resistance_fOhm_m2": {"r²SCAN": 0.486, "PBEsol": 0.488, "LAK": 0.503, "PBEsol+SOC": 0.496}, "work_of_adhesion_J_m2": {"r²SCAN": 3.39, "PBEsol": 3.57, "RPBE": 2.62}}, "Cu(111) | PtSi(010)": {"specific_resistance_fOhm_m2": {"r²SCAN": 1.2, "PBEsol": 1.18, "LAK": 1.23}, "work_of_adhesion_J_m2": {"r²SCAN": 2.51, "PBEsol": 2.68, "RPBE": 1.79}}}, "bonds_and_charges_in_r²SCAN": {"lower Ir | upper PtSi": {"spacing_of_the_two_first_layers_A": 2.21, "their_ranges_of_heights_A": [0.21, 0.71], "pairs_of_the_two_materials": {"Ir-Si": {"shortest_A": 2.3, "within_3.02_A": {"per_nm2": 14.3, "mean_A": 2.47}}, "Ir-Pt": {"shortest_A": 2.67, "within_3.32_A": {"per_nm2": 14.3, "mean_A": 2.78}}}, "atoms_at_the_interface": {"lower Ir": {"Ir": {"atoms": 15, "mean_bader_charge_e": -0.28}}, "upper PtSi": {"Si": {"atoms": 6, "mean_bader_charge_e": 1.37}, "Pt": {"atoms": 6, "mean_bader_charge_e": -1.04}}}}, "the leads' deeper relaxed planes": {"lower Ir": {"Ir": {"atoms": 30, "mean_bader_charge_e": 0.01}}, "upper PtSi": {"Si": {"atoms": 18, "mean_bader_charge_e": 1.33}, "Pt": {"atoms": 18, "mean_bader_charge_e": -1.23}}}, "net_bader_charge_e_per_nm2": {"lower Ir": -4.0, "upper PtSi": 4.0}}, "structure": {"about": "The relaxed slab. Its first 30 atoms and its next 36 are perfect crystal, which the lower and the upper lead continue.", "cell_A": [[8.1697, 0.0, 0.0], [-4.4399, 12.0133, 0.0], [0.0, 0.0, 36.0]], "atoms_A": [["Ir", 2.675, 3.234, 8.707], ["Ir", 1.243, 5.637, 8.707], ["Ir", -0.19, 8.04, 8.707], ["Ir", -1.623, 10.442, 8.707], ["Ir", 1.385, 0.832, 8.707], ["Ir", -0.048, 3.234, 8.707], ["Ir", -1.481, 5.637, 8.707], ["Ir", -2.913, 8.04, 8.707], ["Ir", 3.824, 10.442, 8.707], ["Ir", 6.831, 0.832, 8.707], ["Ir", 5.398, 3.234, 8.707], ["Ir", 3.966, 5.637, 8.707], ["Ir", 2.533, 8.04, 8.707], ["Ir", 1.101, 10.442, 8.707], ["Ir", 4.108, 0.832, 8.707], ["Ir", 1.302, 4.043, 6.5], ["Ir", -0.131, 6.446, 6.5], ["Ir", -1.564, 8.848, 6.5], ["Ir", -2.996, 11.251, 6.5], ["Ir", 0.011, 1.64, 6.5], ["Ir", -1.422, 4.043, 6.5], ["Ir", 5.315, 6.446, 6.5], ["Ir", 3.883, 8.848, 6.5], ["Ir", 2.45, 11.251, 6.5], ["Ir", 5.457, 1.64, 6.5], ["Ir", 4.025, 4.043, 6.5], ["Ir", 2.592, 6.446, 6.5], ["Ir", 1.16, 8.848, 6.5], ["Ir", -0.273, 11.251, 6.5], ["Ir", 2.734, 1.64, 6.5], ["Si", 7.694, 0.839, 24.801], ["Si", -0.713, 8.847, 24.801], ["Si", 3.49, 4.843, 24.801], ["Si", 2.896, 1.538, 24.801], ["Si", 2.66, 9.547, 24.801], ["Si", -1.307, 5.543, 24.801], ["Pt", 1.12, 5.692, 24.801], ["Pt", 5.323, 1.687, 24.801], ["Pt", -3.084, 9.696, 24.801], ["Pt", -0.385, 3.23, 24.801], ["Pt", -0.622, 11.239, 24.801], ["Pt", 3.581, 7.235, 24.801], ["Si", 1.386, 4.129, 26.63], ["Si", 5.589, 0.124, 26.63], ["Si", -2.818, 8.133, 26.63], ["Si", 6.183, 3.429, 26.63], ["Si", -2.223, 11.438, 26.63], ["Si", 1.98, 7.434, 26.63], ["Pt", 3.52, 11.289, 26.63], ["Pt", -0.447, 7.285, 26.63], ["Pt", 3.757, 3.28, 26.63], ["Pt", 1.295, 1.737, 26.63], ["Pt", 1.058, 9.746, 26.63], ["Pt", 5.261, 5.742, 26.63], ["Si", 7.694, 0.839, 28.459], ["Si", -0.713, 8.847, 28.459], ["Si", 3.49, 4.843, 28.459], ["Si", 2.896, 1.538, 28.459], ["Si", 2.66, 9.547, 28.459], ["Si", -1.307, 5.543, 28.459], ["Pt", 1.12, 5.692, 28.459], ["Pt", 5.323, 1.687, 28.459], ["Pt", -3.084, 9.696, 28.459], ["Pt", -0.385, 3.23, 28.459], ["Pt", -0.622, 11.239, 28.459], ["Pt", 3.581, 7.235, 28.459], ["Ir", 6.757, 0.826, 15.34], ["Ir", 5.383, 3.219, 15.235], ["Ir", 3.969, 5.627, 15.287], ["Ir", 2.472, 8.005, 15.302], ["Ir", 1.083, 10.395, 15.441], ["Ir", 4.109, 0.79, 15.282], ["Ir", 2.639, 3.224, 15.411], ["Ir", 1.2, 5.596, 15.254], ["Ir", -0.226, 7.994, 15.32], ["Ir", -1.669, 10.42, 15.266], ["Ir", 1.346, 0.81, 15.414], ["Ir", -0.088, 3.238, 15.246], ["Ir", -1.53, 5.623, 15.316], ["Ir", -2.959, 8.009, 15.311], ["Ir", 3.795, 10.433, 15.296], ["Ir", 5.401, 1.641, 13.078], ["Ir", 3.994, 4.026, 13.098], ["Ir", 2.56, 6.404, 13.091], ["Ir", 1.122, 8.83, 13.122], ["Ir", -0.311, 11.218, 13.097], ["Ir", 2.697, 1.622, 13.089], ["Ir", 1.275, 4.007, 13.098], ["Ir", -0.159, 6.412, 13.092], ["Ir", -1.593, 8.827, 13.116], ["Ir", -3.028, 11.253, 13.107], ["Ir", -0.015, 1.617, 13.108], ["Ir", -1.457, 4.031, 13.082], ["Ir", 5.295, 6.451, 13.085], ["Ir", 3.844, 8.828, 13.118], ["Ir", 2.399, 11.245, 13.138], ["Ir", 4.048, 2.43, 10.881], ["Ir", 2.62, 4.825, 10.885], ["Ir", 1.188, 7.234, 10.896], ["Ir", -0.247, 9.635, 10.885], ["Ir", 2.761, 0.015, 10.889], ["Ir", 1.325, 2.419, 10.893], ["Ir", -0.106, 4.821, 10.877], ["Ir", -1.53, 7.237, 10.891], ["Ir", -2.971, 9.626, 10.904], ["Ir", 0.028, 0.016, 10.91], ["Ir", 6.777, 2.418, 10.886], ["Ir", 5.34, 4.833, 10.888], ["Ir", 3.899, 7.24, 10.896], ["Ir", 2.478, 9.634, 10.908], ["Ir", 5.482, 0.029, 10.895], ["Si", -0.125, 0.94, 17.308], ["Si", -0.772, 8.895, 17.381], ["Si", 3.159, 4.64, 17.262], ["Si", 2.834, 1.609, 17.213], ["Si", 2.575, 9.542, 17.237], ["Si", -1.252, 5.526, 17.599], ["Pt", 1.158, 5.79, 17.917], ["Pt", 5.396, 1.806, 17.564], ["Pt", -3.076, 9.689, 17.584], ["Pt", -0.304, 3.295, 17.921], ["Pt", -0.434, 11.271, 17.634], ["Pt", 3.599, 7.184, 17.621], ["Si", 1.374, 4.032, 19.44], ["Si", 5.621, 0.161, 19.248], ["Si", -2.9, 8.107, 19.293], ["Si", 6.052, 3.396, 19.331], ["Si", -2.175, 11.325, 19.256], ["Si", 2.024, 7.488, 19.368], ["Pt", 3.482, 11.32, 19.218], ["Pt", -0.556, 7.371, 19.318], ["Pt", 3.662, 3.258, 19.243], ["Pt", 1.385, 1.577, 19.325], ["Pt", 1.128, 9.709, 19.301], ["Pt", 5.212, 5.704, 19.426], ["Si", 7.688, 0.804, 21.087], ["Si", -0.742, 8.856, 21.149], ["Si", 3.48, 4.829, 21.108], ["Si", 2.911, 1.484, 21.162], ["Si", 2.657, 9.55, 21.146], ["Si", -1.319, 5.534, 21.157], ["Pt", 1.104, 5.694, 21.163], ["Pt", 5.309, 1.676, 21.153], ["Pt", -3.101, 9.716, 21.134], ["Pt", -0.404, 3.197, 21.134], ["Pt", -0.585, 11.216, 21.18], ["Pt", 3.571, 7.239, 21.24], ["Si", 1.364, 4.114, 22.978], ["Si", 5.581, 0.108, 22.981], ["Si", -2.832, 8.135, 22.972], ["Si", 6.175, 3.411, 22.975], ["Si", -2.231, 11.422, 22.97], ["Si", 1.949, 7.43, 23.007], ["Pt", 3.502, 11.296, 22.948], ["Pt", -0.475, 7.277, 22.971], ["Pt", 3.741, 3.281, 22.955], ["Pt", 1.297, 1.721, 22.981], ["Pt", 1.054, 9.724, 22.985], ["Pt", 5.262, 5.721, 23.0]]}, "run_times": ["r²SCAN relaxation of a bulk crystal, in our DFT code (1 atoms): 6 s on 8 vCPUs (AMD EPYC).", "r²SCAN relaxation of a bulk crystal, in our DFT code (8 atoms): 27 s on 16 vCPUs (AMD EPYC).", "r²SCAN relaxation of the bulk crystals on their common plane lattice, in our DFT code (8 atoms): 93 s on 16 vCPUs (Intel Xeon).", "search for the stack's forms with the learned potentials PET-MAD-XS and PET-MAD, 2 runs (159 atoms): 945 to 1,275 s each on 16 vCPUs (AMD EPYC, Intel Xeon).", "r²SCAN relaxation of the stack, in our DFT code, 8 runs (157 to 161 atoms): 589 to 1,925 s each on 32 vCPUs (AMD EPYC, Intel Xeon).", "r²SCAN single point of a strained bulk crystal, in our DFT code, 2 runs (1 to 8 atoms): 63 to 195 s each on 16 vCPUs (AMD EPYC, Intel Xeon).", "r²SCAN single point, in our DFT code, 2 runs (159 atoms): 2,801 to 3,284 s each on 32 vCPUs (Intel Xeon).", "r²SCAN relaxation of one of the parted halves, in our DFT code, 2 runs (75 to 84 atoms): 291 to 560 s each on 16 vCPUs (Intel Xeon).", "r²SCAN single point, in our DFT code, in which at least one calculation stopped for want of memory: 533 s on 16 vCPUs (AMD EPYC).", "r²SCAN single point, in our DFT code (75 atoms): 64 s on one H100.", "PBEsol relaxation of a bulk crystal, in our DFT code (1 atoms): 5 s on 8 vCPUs (AMD EPYC).", "PBEsol relaxation of a bulk crystal, in our DFT code (8 atoms): 21 s on 16 vCPUs (AMD EPYC).", "PBEsol single point, in our DFT code, in which at least one calculation stopped for want of memory, 2 runs: 670 to 705 s each on 16 vCPUs (Intel Xeon).", "PBEsol single point, in our DFT code, 3 runs (75 to 159 atoms): 29 to 70 s each on one H100.", "RPBE relaxation of a bulk crystal, in our DFT code (1 atoms): 5 s on 8 vCPUs (AMD EPYC).", "RPBE relaxation of a bulk crystal, in our DFT code (8 atoms): 25 s on 16 vCPUs (AMD EPYC).", "RPBE single point, in our DFT code, in which at least one calculation stopped for want of memory: 169 s on 16 vCPUs (Intel Xeon).", "RPBE single point, in our DFT code, 2 runs (75 to 159 atoms): 33 to 62 s each on one H100.", "r²SCAN single point, in our DFT code (84 atoms): 2,965 s on 16 vCPUs (Intel Xeon).", "RPBE single point, in our DFT code (84 atoms): 2,238 s on 16 vCPUs (Intel Xeon).", "r²SCAN transmission in our DFT code, 2 runs (294 atoms): 203 to 216 s each on one H100.", "PBEsol transmission in our DFT code (294 atoms): 121 s on one H100.", "LAK transmission in our DFT code (294 atoms): 210 s on one H100.", "PBEsol+SOC transmission in our DFT code (294 atoms): 770 s on one H100."]}